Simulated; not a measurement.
{"formula": "SrAu2Sn", "space_group": "P6_3/mmc", "property": "optical response and colour of a metal", "method": {"name": "r²SCAN", "program": "dft", "known_error": "In our tests on 21 metals, its reflectance near 633 nm missed the measured one by 4 percentage points in the median, but by 19 to 28 in copper, TiN and AuAl₂, and in an earlier test by 38 in VN."}, "notes": ["The spectrum is that of independent particles, without local fields or spin–orbit coupling. The free electrons' damping isn't calculated, but taken as 0.1 eV. The transitions between bands are smeared by 0.1 eV, and their lifetimes, which would smooth peaks and dips, are left out.", "A reflectance is a flat surface's at normal incidence, and the colour is that of its mirror reflection in daylight. They and ε are means over polarisations. The film is free-standing and has that mean ε, and the sunlight is AM1.5G. The sphere is far smaller than the wavelength, and a value for a range is a mean over photon energy. The dip is the lowest clear local minimum from 390 to 750 nm, and its place is only rough.", "r²SCAN puts the filled d bands of Au too high, so any transitions from them begin too low, in a true metal by some tenths of an eV.", "The lowest plasmon is taken as the first energy at which ε₁ rises through zero with an ε₂ under 2, or under 5 if that zero is sharp. The strongest peak of energy loss can lie far higher. Over 8 eV ε₁ often grazes zero, so the plasmon can be many eV wide, and another zero could have counted. Its energy hasn't been tested against measurement."], "values": {"unscreened_plasma_energy_of_free_electrons_eV": 5.55, "least_unscreened_plasma_energy_over_polarisations_eV": 2.71, "polarisation_of_plasmon_and_onset": "across c", "lowest_plasmon_eV": 9.11, "interband_onset_eV": null, "reflectance_percent": {"450 nm": 43, "550 nm": 57, "633 nm": 67, "650 nm": 68}, "permittivity_at_633_nm": {"ε1": -7.1, "ε2": 9.7}, "dip_in_reflectance": {"wavelength_nm": 470, "reflectance_percent": 42}, "interband_ε2": {"0.5 eV": 36, "0.75 eV": 35, "1 eV": 34, "1.25 eV": 16, "1.5 eV": 9.9, "2 eV": 9.0, "3 eV": 9.8, "5 eV": 4.4}, "plasmonic_quality_−ε1/ε2_at_633_nm": 0.73, "colour_CIELAB": {"L*": 80, "a*": 5, "b*": 14, "C*": 15}, "sunlight_absorbed_by_an_opaque_piece_percent": 36, "daylight_through_a_10_nm_film_percent": 46, "width_of_hyperbolic_range_eV": 0.26, "absorption_of_a_small_sphere_in_water_um2_per_um3": {"400 to 700 nm": 25, "700 to 1350 nm": 3.6}, "mean_interband_ε2_from_800_to_2500_nm": 26}, "structure": {"cell": {"a": 4.721, "c": 10.452}, "sites": [["Sr", "2c", "1/3", "2/3", 0.25], ["Au", "4f", "1/3", "2/3", 0.5777], ["Sn", "2a", 0, 0, 0]], "relaxed_in": "r²SCAN", "starting_structure": "a calculated one from the Alexandria database"}, "ground_state": {"method": "r²SCAN", "program": "dft", "energy_above_hull_meV_per_atom": 59, "magnetic_order": "none"}, "notes_on_the_results": {"notes": ["The free electrons' plasma energy is 5.55 eV (6.5 across c and 2.7 along c). The plasmon is given for light polarised across c, where the crystal conducts best. That polarisation's ε₁ first rises through zero at 3.96 eV, but with an ε₂ of 5.9 that is too damped to count as a plasmon. The lowest zero that is sharp, or has little loss, is the plasmon at 9.11 eV.", "Up to 8 eV, the mean ε₂ of the transitions between bands has local peaks of 9.8 at 2.9 eV and 7.7 at 4.3 eV. For light polarised across c, the ε₂ of the transitions between bands is already over 1 at 0.3 eV, the lowest energy that is looked at, so no onset is given. A clear window, in which it stays under 1 just above the plasmon, is looked for only where the plasmon lies under 5 eV.", "At 633 nm, by axis, ε is −12 + 7.0i across c and 2.9 + 15i along c. Depending on the polarisation, it reflects 77% across c and 46% along c, a contrast of 31 points.", "Between 0.5 and 5 eV, a small sphere of it in water absorbs with its most prominent peak at 3.60 eV, where its cross-section for each volume is 69 μm² per μm³ and ε is −2.7 + 4.5i for the polarisation that absorbs most. By 5 eV that cross-section has risen further, to 102. The sphere's plasmon needs ε₁ near −3.5 and a small ε₂.", "From 1.25 eV to 1.51 eV the crystal is hyperbolic: ε₁ is negative for one polarisation and positive for another, and in both larger in size than ε₂. The loss matters least at 1.40 eV, where ε is −33 + 12i across c and 11 + 9.8i along c. Its lower end is set by the positive ε₁, and just beyond it ε is 8.3 + 8.4i along c. Its upper end is set by the positive ε₁, and just beyond it ε is 13 + 13i along c.", "The remaining notes are on the crystal's structure and ground state.", "Another structure of this formula, one from Alexandria in space group Pnma, lies 29 meV per atom below the crystal."]}, "run_times": {"this_property": ["r²SCAN single point with independent-particle optics (8 atoms, 405 k-points, 131 bands, k·p interpolation between the k-points): 1.9 min on 4 vCPUs (Intel Xeon)."]}}